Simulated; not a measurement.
{"formula": "Sc2PuBr6", "space_group": "C2/m", "property": "refractive index and optical absorption", "method": {"name": "r²SCAN+rVV10 by independent particles, moved to HSE06's gap, without excitons, local fields, phonons or spin–orbit coupling", "program": "dft", "known_error": "We have no test on magnets, and in our tests on 54 other crystals with direct gaps over 1.2 eV, it missed the refractive index measured below the gap by 3% on average."}, "notes": ["In a magnet one shift for all transitions is crude, and those within an ion's own shell, which colour many such crystals, are missing. Local fields would lower the index and the absorption most for light polarised perpendicular to its layers. In our tests on four layered semiconductors, that index less the one within the layers was 0.2 to 0.6 too high, so a large birefringence may be half the real one, and a small one many times too small or of the wrong sign. With Pu, spin–orbit coupling could lower the edge by anything from almost nothing to about 1.2 eV, and no value from this spectrum is corrected for that. If p, d or f levels of Pu form a band edge, spin–orbit coupling mixes them, which can brighten a weak or forbidden transition, though not one that parity forbids, and can shrink the spread between polarisations. r²SCAN+rVV10 misplaces the f levels of Pu, so the transitions from or to them are unreliable.", "Spin–orbit coupling, which is left out, splits a partly filled f shell, and may change the gap and this spectrum markedly.", "The onsets share the error of HSE06's gap. We have no test on such magnets, and in our tests on four magnetic dioxides of actinides HSE06 missed the measured gap by 0.3 eV on average.", "The remaining notes are on the crystal's structure and ground state.", "A partly filled 5f shell has several states in r²SCAN, and a calculation can end in one that is up to 0.1 eV per atom above the lowest, with another gap and another ranking of the magnetic orders.", "r²SCAN puts the filled 5f levels of plutonium too high and the empty ones too low, so the real gap may be much wider than r²SCAN's, as it was by 1.5 to 2 eV in our tests of three dioxides.", "r²SCAN+rVV10 can choose the wrong magnetic order, or give one to a crystal that really has none."], "caution": "Some of these results are doubtful; see the notes after them.", "structure": {"cell": {"a": 15.254, "b": 3.747, "c": 9.508, "beta": 111.67}, "sites": [["Sc", "4i", 0.3484, 0, 0.6948], ["Pu", "2a", 0, 0, 0], ["Br", "4i", 0.0263, 0, 0.3252], ["Br", "4i", 0.2929, 0, 0.3726], ["Br", "4i", 0.3457, 0, 0.9758]], "relaxed_in": "r²SCAN+rVV10", "starting_structure": "a calculated one from the Alexandria database"}, "values": {"refractive_index_at_long_wavelengths": 2.97, "electronic_permittivity": 8.81, "refractive_index_at_589_nm": 1.69, "refractive_index_at_589_nm_by_polarisation": {"at 48° from c": 2.23, "along b": 1.07, "at 26° from a": 2.1}, "birefringence_at_long_wavelengths": 1.162, "birefringence_at_589_nm": 1.158, "abbe_number": null, "onset_of_direct_absorption_at_1_per_μm_eV": 0.65, "onset_above_band_gap_eV": 0.07, "onset_of_direct_absorption_at_10_per_μm_eV": 1.3, "direct_absorption_at_589_nm_per_μm": 31, "efficiency_of_an_ideal_solar_cell_0.5_μm_thick_by_direct_absorption_percent": 17.3}, "ground_state": {"method": "r²SCAN+rVV10", "program": "dft", "energy_above_hull_meV_per_atom": 20, "magnetic_order": "antiferromagnetic", "kind_of_order_is_decided_in_this_method": false}, "notes_on_the_results": {"notes": ["Every transition is moved up by 0.27 eV, which makes the least direct gap 0.63 eV, as in HSE06. The band gap in HSE06 is 0.58 eV, and without phonons nothing is absorbed between the two.", "The transition across r²SCAN+rVV10's least direct gap is weak: its Kane energy 2|p|²/m is 0.07 eV, as a mean over polarisations. That is summed over the 2 transitions within about 0.03 eV of the lowest. No transition at that point up to 3.0 eV higher has a mean Kane energy of 1 eV.", "Some polarisation reaches 1 per μm at 0.63 eV, and at 0.88 eV all of them do, a spread of 0.26 eV. The first polarisation lies at 45° from a and the last at 22° from a, 67° apart.", "Up to 8 eV, the mean ε₂, smoothed by 0.1 eV, has peaks of 14 at 1.4 eV and 1.0 at 3.6 eV.", "Light of 589 nm lies above the direct gap, so the index there is the real part of a complex one, which we haven't tested and which can change fast with the wavelength. The mean index doesn't rise from 656 nm to 486, where it is 1.68 and 1.47, so it has no Abbe number.", "Sunlight (AM1.5G) offers 63.1 mA/cm² above the band gap of 0.58 eV, of which a film 500 nm thick on a mirror, with no reflection at its front, absorbs 59.8. With only the radiative loss of a perfect absorber with that gap, a film's efficiency would be 17.3%.", "Where absorption is strong near so narrow a direct gap, a small error in that gap changes the index greatly, even at long wavelengths. So the index, the permittivity and any birefringence may be far off.", "The remaining notes are on the crystal's structure and ground state.", "The ground state's moments on plutonium are the spins alone, without the orbital moments that spin–orbit coupling brings. The real moments on plutonium, and their order, may be quite different, or they may vanish.", "The magnetic order is undecided, since the lowest states are too close to rank with confidence.", "The gap depends on the order: in r²SCAN+rVV10 and on the same k-points, another state, with a net moment of 8.0 μB per formula unit, has a gap that is 0.13 eV narrower."]}, "run_times": {"this_property": ["HSE06 single point with band energies, 2 runs (18 atoms, 24 k-points, bands at 5 k-points, spin-polarised): 8.1 to 32 min each on 32 vCPUs (Intel Xeon).", "PBEsol+U single point, 2 runs (18 atoms, 12 k-points, spin-polarised): 2.1 to 3.1 min each on 4 vCPUs (Intel Xeon).", "PBEsol+U search for the lowest filling of the orbitals (18 atoms, 12 k-points, spin-polarised, light settings): 2.8 min on 4 vCPUs (Intel Xeon).", "r²SCAN+rVV10 single point with independent-particle optics, 2 runs (18 atoms, 90 k-points, spin-polarised): 95 s (1 k-point for the optics, 68 empty bands) and 25 min (134 empty bands, k·p interpolation between the k-points) on 16 vCPUs (Intel Xeon).", "Together these used 29 vCPU-hours."]}}